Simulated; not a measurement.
{"formula": "Y4AuSeS2", "space_group": "P2/m", "property": "relaxed structure and formation energy", "method": {"name": "r²SCAN", "program": "our DFT code", "known_error": "On compounds other than oxides and halides in our tests, it missed measured formation enthalpies by 0.06 eV per atom and volumes by 1.6% on average. Its competing phases and elements may have used any of our builds. Put on one zero, their energies agreed within 0.13 meV per atom in nine of ten, but about one magnetic run in fifty ended in another state."}, "notes": ["A learned potential took the relaxation's first steps, and DFT finished it. No distortion of lower symmetry was looked for, except any that an order of spins or orbitals brings, so the crystal may be unstable against one.", "The values with spin–orbit coupling rest on a further run, with no atom moved. All the others leave it out. In our tests on six compounds, our DFT code and VASP differed by 0.01 eV per atom on average in the coupling's effect on the formation energy.", "The hull is built from a list of measured and predicted phases of these elements, in the same method. Most of those were relaxed by a learned potential and then loosely by DFT, which in a few left the potential's cell as it was.", "In our tests the cohesive energies of 22 transition metals missed by 0.4 eV per atom on average, and a compound carries its elements' errors in proportion.", "The states at the Fermi level are averaged over about 0.1 eV.", "A label such as Y1 counts that element's sites, in the structure's order.", "The formation energy is relative to hcp Y (ferromagnetic in r²SCAN, unlike the real metal; the moments lower that metal by about 40 meV per Y atom), fcc Au, trigonal Se and orthorhombic S₈.", "Our list of phases has no other structure of this formula, so none was compared."], "structure": {"cell": {"a": 7, "b": 3.942, "c": 7.063, "beta": 108.66}, "sites": [["Y", "2m", 0.2429, 0, 0.7376], ["Y", "2n", 0.25, 0.5, 0.2584], ["Au", "1a", 0, 0, 0], ["Se", "1e", 0.5, 0.5, 0], ["S", "1f", 0, 0.5, 0.5], ["S", "1g", 0.5, 0, 0.5]], "relaxed_in": "r²SCAN", "before_relaxation": {"source": "a calculated one from the Alexandria database", "space_group": "P2/m", "cell": {"a": 7.009, "b": 3.945, "c": 7.09, "beta": 108.44}, "sites": [["Y", "2m", 0.2443, 0, 0.7345], ["Y", "2n", 0.2544, 0.5, 0.2632], ["Au", "1a", 0, 0, 0], ["Se", "1e", 0.5, 0.5, 0], ["S", "1f", 0, 0.5, 0.5], ["S", "1g", 0.5, 0, 0.5]]}}, "values": {"formation_energy_eV_per_atom": -1.851, "energy_above_hull_meV_per_atom": 35, "cohesive_energy_eV_per_atom": 5.39, "band_gap_eV": 0.0, "states_at_fermi_level_per_eV_per_atom": 0.56, "unenhanced_sommerfeld_coefficient_mJ_per_K2_per_mol_of_atoms": 1.31, "density_g_per_cm3": 6.26, "volume_Å3_per_atom": 23.08, "magnetic_order": "none", "formation_energy_with_spin_orbit_eV_per_atom": -1.868, "band_gap_with_spin_orbit_eV": 0.0, "states_at_fermi_level_with_spin_orbit_per_eV_per_atom": 0.52, "dimensions_of_bonding": 3, "is_polar": false, "nearest_neighbours_Å": {"Y–S": 2.79, "Y–Au": 2.87, "Y–Se": 2.9}, "neighbours": {"Y1": "3 S (2 at 2.79 and 1 at 2.83 Å), 1 Au at 2.89 Å and 2 Se at 2.90 Å", "Y2": "3 S (1 at 2.81 and 2 at 2.82 Å), 2 Au at 2.87 Å and 1 Se at 2.90 Å [YS₃Se, with angles of 89, 90, 91 and 179°]", "Au": "6 Y (4 at 2.87 and 2 at 2.89 Å) [octahedron, angles 87 to 93°]", "Se": "6 Y at 2.90 Å", "S1": "6 Y (4 at 2.79 and 2 at 2.81 Å)", "S2": "6 Y (4 at 2.82 and 2 at 2.83 Å)"}, "shortest_distances_of_other_pairs_Å": {"Y–Y": 3.93, "Au–Au": 3.94}, "lowest_mixture_of_other_formulas": [{"formula": "YS", "space_group": "Fm-3m", "share_of_atoms": 0.5, "formation_energy_eV_per_atom": -2.264, "structure_is_from": "the Materials Project"}, {"formula": "Y6AuSe5", "space_group": "C2/m", "share_of_atoms": 0.3, "formation_energy_eV_per_atom": -1.874, "structure_is_from": "Alexandria"}, {"formula": "YAu", "space_group": "Cmcm", "share_of_atoms": 0.2, "formation_energy_eV_per_atom": -0.957, "structure_is_from": "the Materials Project"}], "energy_above_that_mixture_meV_per_atom": 35}, "notes_on_the_results": {"notes": ["Through its 2 Se and 3 S, Y1 shares edges with 8 Y, and corners with 9 Y (Y–S/Se–Y 91 to 180°). Through its 1 Se and 3 S, Y2 shares edges with 5 Y, and corners with 10 Y (Y–S/Se–Y 89 to 180°). That count leaves out Au.", "No lower state came from starting with parallel or opposed spins."]}, "run_times": {"relaxation_and_ground_state": ["The learned potential PET-MAD, first guess at the structure, which DFT may not use (8 atoms): 9 s on 4 vCPUs (AMD EPYC).", "Our DFT code, r²SCAN single point, 10 runs (8 atoms): from 9 s (168 k-points, light settings) to 26 s (168 k-points, spin-polarised, light settings) on 4 vCPUs (AMD EPYC), summing to 2.8 min.", "Our DFT code, r²SCAN single point, 3 runs: from 9 s (8 atoms, 480 k-points) to 23 s (16 atoms, 105 k-points, spin-polarised, light settings) on 16 vCPUs (AMD EPYC), summing to 46 s.", "Our DFT code, r²SCAN relaxation, 2 runs (8 atoms): 10 s (240 k-points, 5 steps) and 13 s (480 k-points, 4 steps) on 16 vCPUs (AMD EPYC).", "Our DFT code, r²SCAN single point with band energies (8 atoms, 240 k-points, bands at 324 k-points): 14 s on 16 vCPUs (AMD EPYC).", "Our DFT code, r²SCAN single point with density of states (8 atoms, 96 k-points, 768-point k-mesh for the density of states): 9 s on 16 vCPUs (AMD EPYC).", "Our DFT code, r²SCAN+SOC single point with density of states (8 atoms, 96 k-points, 768-point k-mesh for the density of states): 23 s on 16 vCPUs (AMD EPYC).", "Together these used 42 vCPU-minutes."]}}